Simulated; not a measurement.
{"formula": "SrGa2(P2O7)2", "space_group": "P-1", "property": "band gap under pressure", "method": {"name": "r²SCAN, from cells of slightly less and more volume with the shape and atoms relaxed, at 0 K", "program": "dft", "known_error": "In our tests of r²SCAN on nine mostly stiff crystals without moments, the gap's dE/d ln V was on average 1.0 eV from the measured one and its dE/dP 7 meV per GPa, though a soft crystal's error per GPa can be many times that."}, "notes": ["The remaining notes are on the crystal's structure and ground state.", "The gap in r²SCAN is typically 20 to 30% too narrow, by our tests."], "structure": {"cell": {"a": 4.741, "b": 7.08, "c": 7.732, "alpha": 90.03, "beta": 87.32, "gamma": 73.15}, "sites": [["Sr", "1a", 0, 0, 0], ["Ga", "1b", 0, 0, 0.5], ["Ga", "1e", 0.5, 0.5, 0], ["P", "2i", 0.0362, 0.3766, 0.2434], ["P", "2i", 0.384, 0.2342, 0.6961], ["O", "2i", 0.0961, 0.1836, 0.3372], ["O", "2i", 0.117, 0.6453, 0.9235], ["O", "2i", 0.1777, 0.103, 0.7008], ["O", "2i", 0.1912, 0.4525, 0.6455], ["O", "2i", 0.317, 0.4319, 0.2072], ["O", "2i", 0.3748, 0.8154, 0.4429], ["O", "2i", 0.4896, 0.2433, 0.8809]], "relaxed_in": "r²SCAN", "starting_structure": "a guess, made by putting other elements into another crystal's structure, and relaxing or resizing it with learned potentials"}, "values": {"gap_slope_with_pressure_meV_per_GPa": 81.5, "gap_slope_with_log_volume_eV": -6.7, "least_direct_gap_slope_with_log_volume_eV": -7.86, "hydrostatic_bulk_modulus_GPa": 82.3}, "ground_state": {"method": "r²SCAN", "program": "dft", "energy_above_hull_meV_per_atom": 0, "band_gap_eV": 5.51, "magnetic_order": "none"}, "notes_on_the_results": {"notes": ["With 2% less and more volume (steps of 0.02 in ln V), and the shape and atoms relaxed, the pressure changes by +1.73 and −1.56 GPa, which is a bulk modulus of 82.3 GPa. Each 1% of volume changes a by 0.32%, b by 0.10% and c by 0.47%, and the angles too.", "The r²SCAN gap changes by +131 meV when squeezed and by −137 meV when stretched, so dE/d ln V is −6.70 eV and dE/dP is 81.5 meV per GPa.", "The least direct gap changes by +154 meV when squeezed and by −160 meV when stretched, so its dE/d ln V is −7.86 eV and its dE/dP is 95.5 meV per GPa."]}, "run_times": {"this_property": ["r²SCAN relaxation in a fixed cell, 9 runs (21 atoms, 162 k-points): from 18 s (2 steps) to 36 s (6 steps) on 16 vCPUs, summing to 4.4 min.", "r²SCAN single point with band energies, 3 runs (21 atoms): from 6 s (40 k-points, bands at 62 k-points) to 12 s (40 k-points, bands at 88 k-points) on 16 vCPUs (AMD EPYC), summing to 28 s.", "Together these used 78 vCPU-minutes."]}}